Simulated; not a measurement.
{"formula": "CrRe2O8", "space_group": "C2/m", "property": "electric field gradients and quadrupole couplings", "method": {"name": "r²SCAN+U+rVV10 (U = 1 eV on Cr)", "program": "dft", "known_error": "In our tests on 74 crystals, none a known magnet or with a U, 83 quadrupole couplings lay typically 10% from the measured ones, but small ones can be far off, and in four salts with nearly degenerate d orbitals Fe's Mössbauer splittings were mostly 1.6 to 3 times too large."}, "notes": ["The gradients are for atoms at rest. Vzz is the tensor's principal value of largest size. A coupling is the size of eQVzz/h, for the isotope's tabulated quadrupole moment Q (Stone, IAEA, INDC(NDS)-0833, 2021). A site's number counts its element's sites in the structure's order. The gradients are calculated with harder PAW data than usual, which can change the gradients at elements other than Re by about a tenth.", "Spin–orbit coupling is left out, which can move the gradients at and beside Re. In our tests it moved some heavy elements' by next to nothing, and Bi's in Bi₂Se₃ by over half.", "The gradients are those of the magnetic state, whose order, uneven filling of the orbitals or slight distortion can give a site a gradient or an asymmetry that the structure's symmetry forbids. Where it makes a site's atoms differ, the largest is given. An NQR line leaves out the hyperfine field of that order, which would split it.", "The remaining notes are on the crystal's structure and ground state.", "In our tests on oxides, the gap in r²SCAN with a U missed measured ones by 0.5 eV on average, and was about as often too wide as too narrow.", "r²SCAN+U+rVV10 can choose the wrong magnetic order, or give one to a crystal that really has none.", "With a U, an order of the d orbitals can distort a crystal far more than it really does."], "caution": "Some of these results are doubtful; see the notes after them.", "structure": {"cell": {"a": 9.564, "b": 5.822, "c": 5.292, "beta": 92.17}, "sites": [["Cr", "2a", 0, 0, 0], ["Re", "4i", 0.3411, 0, 0.3117], ["O", "4i", 0.1598, 0, 0.2956], ["O", "4i", 0.3842, 0, 0.6313], ["O", "8j", 0.1091, 0.2435, 0.8316]], "relaxed_in": "r²SCAN+U+rVV10 (U = 1 eV on Cr)", "starting_structure": "a calculated one, made by putting other elements into a structure from the Materials Project or the Crystallography Open Database and relaxing it with the learned potential PET-OMat"}, "values": {"sites": {"Cr": {"Vzz_1e21_V_per_m2": -5.24, "asymmetry": 0.13, "isotope": "53Cr", "quadrupole_coupling_size_MHz": 19.0, "highest_NQR_line_MHz": 9.53}, "Re": {"Vzz_1e21_V_per_m2": 18.8, "asymmetry": 0.84, "Vzz_axis": "towards a neighbouring O", "isotope": "187Re", "quadrupole_coupling_size_MHz": 884, "highest_NQR_line_MHz": 240}, "O1": {"Vzz_1e21_V_per_m2": 3.95, "asymmetry": 0.33, "isotope": "17O", "quadrupole_coupling_size_MHz": 2.45, "highest_NQR_line_MHz": 0.719}, "O2": {"Vzz_1e21_V_per_m2": 2.88, "asymmetry": 0.23, "isotope": "17O", "quadrupole_coupling_size_MHz": 1.78, "highest_NQR_line_MHz": 0.528}, "O3": {"Vzz_1e21_V_per_m2": 5.06, "asymmetry": 0.1, "isotope": "17O", "quadrupole_coupling_size_MHz": 3.13, "highest_NQR_line_MHz": 0.938}}}, "ground_state": {"method": "r²SCAN+U+rVV10", "program": "dft", "energy_above_hull_meV_per_atom": 70, "magnetic_order": "antiferromagnetic"}, "notes_on_the_results": {"notes": ["By Löwdin's projections, Re's d orbitals hold 4.60 electrons, and dxy + dx²−y² − (dxz + dyz)/2 − dz² is 0.00, with z along the axis of Vzz. These counts move charge from anions to cations, so they compare only between sites with like neighbours, and to about 0.03 electron. A positive imbalance makes Vzz more positive, but uneven p orbitals, which aren't counted, often outweigh it.", "Where the asymmetry is near 1, Vzz's sign and axis say little.", "The remaining notes are on the crystal's structure and ground state.", "The crystal's relaxation began in space group P-3m1 with 11 atoms in the primitive cell, and didn't keep that symmetry.", "The electrons with a U may settle in several states, and this is the lowest that a search found in this cell."]}, "run_times": {"this_property": ["r²SCAN+U+rVV10 single point with electric field gradients (22 atoms, 144 k-points, spin-polarised, 800 eV cutoff): 81 s on 16 vCPUs (Intel Xeon).", "r²SCAN+U+rVV10 single point (22 atoms, 144 k-points, spin-polarised): 28 s on 16 vCPUs (Intel Xeon).", "Together these used 29 vCPU-minutes."]}}